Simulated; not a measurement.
{"subject": "GaAlAs₂ with Si on 6.25% of the Ga sites (6.8×10²⁰ cm⁻³)", "series": ["Dopants on 6.25% of the Ga sites of GaAlAs₂ (6.8×10²⁰ cm⁻³)", "Si on Ga in GaAlAs₂"], "host": {"name": "GaAlAs₂", "space_group": "P-4m2", "conventional_vectors_ang": {"a": [0.0, -4.014, 0.0], "b": [4.014, 0.0, 0.0], "c": [0.0, 0.0, 5.669]}, "about": "Its lattice was relaxed beforehand in our DFT code, with r²SCAN. It's an ordered model of an alloy whose real crystals are usually disordered.", "conduction_edge_at": "R", "valence_edge_at": "Γ"}, "cell": {"about": "One neutral dopant in a periodic cell with the undoped lattice, so the dopants form an ordered array, all of them substitutional, with no pairs, clusters or compensating defects. It doesn't show whether so much can be dissolved, or how much of it would be active in a real sample. In particular, one neutral dopant can't form a negative DX centre by taking another's electron.", "formula": "Ga15Al16As32Si", "nearest_dopants_apart_ang": 11.4, "vectors_ang": [[8.028, 8.028, 0.0], [-8.028, 8.028, 0.0], [0.0, 8.028, 11.338]]}, "structure": {"method": "r²SCAN in VASP 6.6.1 (our patched build), on a k-mesh of 3×3×3, through Γ, with our own optimiser. PBEsol first relaxed 6 starts with no symmetry in a cell of 64 atoms: the dopant on its site, with its neighbours moved out or in, with a bond broken in either of two ways, and shaken. r²SCAN then relaxed the lowest few there, each with the symmetry that it nearly had, and the best once more with no symmetry and a bond stretched. A form with less symmetry is taken only if it's lower by about 0.03 eV. In r²SCAN, a dopant whose valence differs from the replaced atom's began with a moment, and unless one is given lost it, or was lower without it. A hybrid's own relaxation, which wasn't run, might trap a carrier that this leaves free.", "site": "Ga site, beside 4 As", "point_group": "-42m", "keeps_the_site's_symmetry": true, "dopant's_move_ang": 0.0, "bonds_ang": ["As 2.406", "As 2.406", "As 2.406", "As 2.406"], "the_replaced_atom's_bonds_ang": ["As 2.460", "As 2.460", "As 2.460", "As 2.460"], "atoms_near_the_dopant_ang": ["Si 0.000 0.000 0.000", "As 0.000 1.964 1.389", "As -1.964 0.000 -1.389", "As 1.964 0.000 -1.389", "As 0.000 -1.964 1.389", "Al 2.020 1.987 2.835", "Al 1.987 -2.020 -2.835", "Al -1.987 2.020 -2.835", "Al 1.987 2.020 -2.835", "Al -2.020 -1.987 2.835", "Al -2.020 1.987 2.835", "Al -1.987 -2.020 -2.835", "Al 2.020 -1.987 2.835", "Ga 0.000 4.018 -0.026", "Ga 4.018 0.000 0.026", "Ga -4.018 0.000 0.026", "Ga 0.000 -4.019 -0.026"]}, "lattice_strain": {"method": "r²SCAN in VASP 6.6.1 (our patched build): the doped cell's stress, less the undoped cell's and corrected for the plane waves' cutoff and the forces left on its atoms, over the host's stiffness. This is the strain that would free the cell, to first order, averaged over the dopant's orientations. It includes the free carriers' own effect. The bands below are at the undoped lattice, and the gap's further change is the undoped host's under this strain, in r²SCAN.", "known_error": "Against measured lattices, for 17 dopants in Si, Ge, diamond, GaAs, GaSb and two oxides, the median error in the strain over the dopants' density was 0.25 Å³, or 9%, with every sign right, which passed our check. In those oxides, Nb's in SrTiO₃ was 1% too large, and Sn's in In₂O₃ 37% too small. It has no layered host. ", "mean_linear_strain_percent": 0.006, "by_axis_percent": {"across c": 0.017, "along c": -0.017}, "linear_strain_over_the_dopants'_density_ang3": 0.08, "gap's_further_change_eV": 0.0}, "bands": {"method": "Each method is a self-consistent run in VASP 6.6.1 (our patched build) on the structure above, with a Gaussian smearing of 0.08 eV and no spin–orbit coupling. Our own script unfolds its orbitals by projecting them on the host's Bloch states. A doped cell's band edge is where most of the weight of the host's edge state has gone, so the dopant's own states may lie in the gap beyond it. Where the dopant splits degenerate states, an edge or valley is the mean of those that fold onto one k-point of the cell. Changes are from the same cell with no dopant, and an edge's own shift is against the mean potential at the cores of the host's atoms beyond the dopant's neighbours. A share on an atom is that of the weight within all the atoms' spheres. Carriers count as free where over half of their orbital (or 35%, if that gives a whole number of them) lies on the host's few states nearest the edge, or nearly all on its nearest dozen, and the edge itself holds some. Two filled orbitals that share one such state evenly count as one. The plane waves reach 430 eV, with the PAW files Al_GW, As_GW, Ga_d_GW and Si_GW. The undoped host's Fermi surface for that many carriers comes from fine k-meshes of its primitive cell, in the same method, at 0 K, and gives the rigid bands' values. The unfolded band's shift and slope at 4 pairs of k-points then give the values with the dopant, and those with the same carriers in a uniform background in its place. Those points lie away from the array's Bragg planes, on HSE06's surface for the nearest of 0.5, 1, 2 or 3 carriers in the cell. An ordered array also slows an orbital just by mixing in the host's states that it folds nearby, as a random alloy wouldn't. So the slope is divided by that which the same mixture of up to 14 of the nearest would have in the rigid bands. The Fermi level and the edges keep the array's repulsion between those states, except among nearly level ones, whose mean is taken. The optical mass is ne²/ε₀ωp², with ωp unscreened, so a measured plasma edge lies lower by about √ε∞. It has no enhancement by phonons. None of these functionals has the carriers' dynamical screening, which narrows a real doped crystal's gap, and only the hybrid has part of their exchange. The absorption edge is the lowest vertical transition that the carriers don't block, whether or not it's allowed, with no excitons or band tails. The band that holds no carriers is taken to shift as its edge does. The array folds host states near the conduction edge onto each other, and the dopant's self-consistent potential mixes them. The scattering potential is the root-mean-square matrix element between those that first become nearly level, about 0.00 eV from the edge and 1.11 Å⁻¹ apart, times the cell's volume. Where a second band is nearly level at the same wavevector, the mean includes the element with it too, which may be zero by symmetry. In the Born approximation the rate of scattering between them goes as its square. It isn't a mobility, and says nothing of scattering between other states. It's left out where the dopant mixes them strongly with further levels.", "known_error": "The masses missed our check against measured plasma energies: for 10 pairs of host and dopant, HSE06's median error was 32%, and the meta-GGAs' 19 to 34%. In HSE06, Mo in In₂O₃ got no mass, and counts as a miss. P in Ge was within 1%, Sn in In₂O₃ about 10% too light, C in GaAs 45% too heavy, and Nb in SrTiO₃ 65% too light. Two labs' masses for Al in ZnO themselves differ by a factor of 1.8. The rise of the absorption edge, or of the Fermi level over the valence edge, missed our check: for 10 donors in oxides and GaN, HSE06's was always above the measured one, by a median of 0.24 eV, or 82%, and the meta-GGAs' by 0.23 to 0.29 eV. It had the right order in 39 of the 41 pairs of one lab's samples that differ by over 0.05 eV. The gap's narrowing by carriers missed our check: for Si in β-Ga₂O₃ and Zn in GaAs, HSE06 gave only about 12% of that inferred from measurements, and the meta-GGAs about 5%. In our tests on F in ZnO and Al in Si, a cutoff of 620 eV with finer grids moved the meta-GGAs' change of gap, Fermi level and mass by at most 1%. For Al in 54 atoms of Si, a finer k-mesh moved HSE06's by 3%, 1% and under 1%. The array's shape matters. For 147 dopants in two shapes of cell, scaled to one concentration, r²SCAN's change of gap differed by a median of 0.012 eV (28% of it), and for one in ten by over 0.04 eV, or more than its own size. Between two shapes of cell, for 120 donors and acceptors in r²SCAN, the dopant's effect on the Fermi level differed by a median of 0.006 eV (2% of its depth), and for one in ten by over 0.04 eV (9%). Its effect on the mass differed by under 4% of the mass for nine in ten. ", "HSE06, a screened hybrid": {"k_mesh": "2×2×2, shifted off Γ", "spin": "It was run without spin.", "outcome": "Each dopant gives 1 free electron to the host's conduction band, or 6.8×10²⁰ cm⁻³.", "undoped_gap_eV": 1.825, "gap_change_eV": -0.088, "conduction_edge": {"shift_eV": -0.139, "weight_kept_percent": 93, "on_the_dopant_percent": 4.9, "split_between": [{"shift_eV": -0.283, "weight_percent": 33}, {"shift_eV": -0.078, "weight_percent": 46}, {"shift_eV": 0.003, "weight_percent": 14}]}, "valence_edge": {"shift_eV": -0.051, "weight_kept_percent": 99, "on_the_dopant_percent": 0.4}, "next_valleys": [{"band": "conduction", "at": "Γ", "from_the_edge_when_undoped_eV": 0.051, "change_eV": 0.019}, {"band": "conduction", "at": "0.94 of the way from Γ to M", "from_the_edge_when_undoped_eV": 0.254, "change_eV": 0.054}], "free_electrons": {"with_the_dopant": {"fermi_level_above_the_conduction_edge_eV": 0.416, "fermi_level_above_the_valence_edge_eV": 2.153, "absorption_edge's_rise_eV": 0.281, "optical_mass_in_electron_masses": 0.328, "unscreened_plasma_energy_eV": 1.7}, "undoped_in_a_uniform_background": {"gap_change_eV": -0.018, "fermi_level_above_the_conduction_edge_eV": 0.395, "absorption_edge's_rise_eV": 0.33, "optical_mass_in_electron_masses": 0.322, "unscreened_plasma_energy_eV": 1.71}, "undoped_with_rigid_bands": {"fermi_level_above_the_conduction_edge_eV": 0.4, "absorption_edge's_rise_eV": 0.353, "optical_mass_in_electron_masses": 0.324, "optical_mass_by_axis": {"across c": 0.306, "along c": 0.367}, "unscreened_plasma_energy_eV": 1.71, "states_at_the_fermi_level_per_eV_cm3": 4.9e+21}}, "band_at_the_fermi_surface": {"slope_over_the_undoped_band's": 0.99, "at_each_pair_of_k_points": [0.97, 0.96, 0.98, 1.02], "with_only_the_seven_nearest_put_down_to_the_array": 0.98, "with_the_array's_own_slowing": 0.93, "weight_kept_percent": 90, "on_the_dopant_percent": 7.2, "mostly_in_its_shell": "s", "on_the_replaced_atom_when_undoped_percent": 3.0}, "scattering_potential_for_electrons_eV_ang3": 110.0}, "r²SCAN, a meta-GGA": {"k_mesh": "5×5×5, through Γ", "spin": "It was run without spin.", "outcome": "Each dopant gives 1 free electron to the host's conduction band, or 6.8×10²⁰ cm⁻³.", "undoped_gap_eV": 1.448, "gap_change_eV": -0.059, "conduction_edge": {"shift_eV": -0.112, "weight_kept_percent": 95, "on_the_dopant_percent": 4.8, "split_between": [{"shift_eV": -0.224, "weight_percent": 35}, {"shift_eV": -0.066, "weight_percent": 48}, {"shift_eV": 0.031, "weight_percent": 12}]}, "valence_edge": {"shift_eV": -0.054, "weight_kept_percent": 99, "on_the_dopant_percent": 0.4}, "next_valleys": [{"band": "conduction", "at": "Γ", "from_the_edge_when_undoped_eV": 0.074, "change_eV": 0.012}, {"band": "conduction", "at": "0.94 of the way from Γ to M", "from_the_edge_when_undoped_eV": 0.304, "change_eV": 0.03}], "free_electrons": {"with_the_dopant": {"fermi_level_above_the_conduction_edge_eV": 0.439, "fermi_level_above_the_valence_edge_eV": 1.829, "absorption_edge's_rise_eV": 0.309, "optical_mass_in_electron_masses": 0.34, "unscreened_plasma_energy_eV": 1.67}, "undoped_in_a_uniform_background": {"gap_change_eV": -0.003, "fermi_level_above_the_conduction_edge_eV": 0.434, "absorption_edge's_rise_eV": 0.36, "optical_mass_in_electron_masses": 0.327, "unscreened_plasma_energy_eV": 1.7}, "undoped_with_rigid_bands": {"fermi_level_above_the_conduction_edge_eV": 0.44, "absorption_edge's_rise_eV": 0.368, "optical_mass_in_electron_masses": 0.328, "optical_mass_by_axis": {"across c": 0.305, "along c": 0.386}, "unscreened_plasma_energy_eV": 1.7, "states_at_the_fermi_level_per_eV_cm3": 5e+21}, "rigid_bands'_change_with_spin_orbit_coupling": {"fermi_level's_depth_eV": -0.001, "optical_mass_percent": 0}}, "band_at_the_fermi_surface": {"slope_over_the_undoped_band's": 0.97, "at_each_pair_of_k_points": [0.97, 0.96, 0.97], "with_only_the_seven_nearest_put_down_to_the_array": 0.95, "with_the_array's_own_slowing": 0.95, "weight_kept_percent": 90, "on_the_dopant_percent": 7.3, "mostly_in_its_shell": "s", "on_the_replaced_atom_when_undoped_percent": 3.0}, "scattering_potential_for_electrons_eV_ang3": 94.0, "notes": ["At some of the sampled k-points the unfolded band isn't well defined, and the values rest on the others."]}, "TASK, a meta-GGA made for band gaps": {"k_mesh": "5×5×5, through Γ", "spin": "It was run without spin.", "outcome": "Each dopant gives 1 free electron to the host's conduction band, or 6.8×10²⁰ cm⁻³.", "undoped_gap_eV": 1.996, "gap_change_eV": -0.07, "conduction_edge": {"shift_eV": -0.125, "weight_kept_percent": 95, "on_the_dopant_percent": 5.4, "split_between": [{"shift_eV": -0.217, "weight_percent": 39}, {"shift_eV": -0.084, "weight_percent": 48}, {"shift_eV": 0.087, "weight_percent": 8}]}, "valence_edge": {"shift_eV": -0.055, "weight_kept_percent": 99, "on_the_dopant_percent": 0.3}, "next_valleys": [{"band": "conduction", "at": "Γ", "from_the_edge_when_undoped_eV": 0.16, "change_eV": 0.01}, {"band": "conduction", "at": "0.94 of the way from Γ to M", "from_the_edge_when_undoped_eV": 0.352, "change_eV": 0.018}], "free_electrons": {"with_the_dopant": {"fermi_level_above_the_conduction_edge_eV": 0.451, "fermi_level_above_the_valence_edge_eV": 2.377, "optical_mass_in_electron_masses": 0.347, "unscreened_plasma_energy_eV": 1.65}, "undoped_in_a_uniform_background": {"gap_change_eV": -0.017, "fermi_level_above_the_conduction_edge_eV": 0.459, "optical_mass_in_electron_masses": 0.335, "unscreened_plasma_energy_eV": 1.68}, "undoped_with_rigid_bands": {"fermi_level_above_the_conduction_edge_eV": 0.464, "optical_mass_in_electron_masses": 0.336, "optical_mass_by_axis": {"across c": 0.318, "along c": 0.378}, "unscreened_plasma_energy_eV": 1.68, "states_at_the_fermi_level_per_eV_cm3": 4.3e+21}}, "band_at_the_fermi_surface": {"slope_over_the_undoped_band's": 0.97, "at_each_pair_of_k_points": [0.95, 0.96, 0.98, 0.97], "with_only_the_seven_nearest_put_down_to_the_array": 0.96, "with_the_array's_own_slowing": 0.96, "weight_kept_percent": 87, "on_the_dopant_percent": 8.3, "mostly_in_its_shell": "s", "on_the_replaced_atom_when_undoped_percent": 3.2}, "scattering_potential_for_electrons_eV_ang3": 93.0}, "LAK, a meta-GGA made for gaps and bonding": {"k_mesh": "5×5×5, through Γ", "spin": "It was run without spin.", "outcome": "Each dopant gives 1 free electron to the host's conduction band, or 6.8×10²⁰ cm⁻³.", "undoped_gap_eV": 1.811, "gap_change_eV": -0.067, "conduction_edge": {"shift_eV": -0.12, "weight_kept_percent": 94, "on_the_dopant_percent": 5.5, "split_between": [{"shift_eV": -0.228, "weight_percent": 38}, {"shift_eV": -0.073, "weight_percent": 47}, {"shift_eV": 0.083, "weight_percent": 9}]}, "valence_edge": {"shift_eV": -0.053, "weight_kept_percent": 99, "on_the_dopant_percent": 0.4}, "next_valleys": [{"band": "conduction", "at": "Γ", "from_the_edge_when_undoped_eV": 0.143, "change_eV": 0.009}, {"band": "conduction", "at": "0.94 of the way from Γ to M", "from_the_edge_when_undoped_eV": 0.248, "change_eV": 0.036}], "free_electrons": {"with_the_dopant": {"fermi_level_above_the_conduction_edge_eV": 0.393, "fermi_level_above_the_valence_edge_eV": 2.137, "absorption_edge's_rise_eV": 0.185, "optical_mass_in_electron_masses": 0.354, "unscreened_plasma_energy_eV": 1.63}, "undoped_in_a_uniform_background": {"gap_change_eV": -0.003, "fermi_level_above_the_conduction_edge_eV": 0.388, "absorption_edge's_rise_eV": 0.244, "optical_mass_in_electron_masses": 0.353, "unscreened_plasma_energy_eV": 1.64}, "undoped_with_rigid_bands": {"fermi_level_above_the_conduction_edge_eV": 0.391, "absorption_edge's_rise_eV": 0.25, "optical_mass_in_electron_masses": 0.353, "optical_mass_by_axis": {"across c": 0.335, "along c": 0.395}, "unscreened_plasma_energy_eV": 1.64, "states_at_the_fermi_level_per_eV_cm3": 5.3e+21}}, "band_at_the_fermi_surface": {"slope_over_the_undoped_band's": 1.0, "at_each_pair_of_k_points": [0.97, 0.96, 0.97, 1.05], "with_only_the_seven_nearest_put_down_to_the_array": 0.99, "with_the_array's_own_slowing": 0.92, "weight_kept_percent": 89, "on_the_dopant_percent": 7.6, "mostly_in_its_shell": "s", "on_the_replaced_atom_when_undoped_percent": 3.0}, "scattering_potential_for_electrons_eV_ang3": 100.0}, "agreement": "The methods agree on the number of free carriers. At the undoped lattice the gap narrows in HSE06, r²SCAN, TASK and LAK. Against the rigid bands', the optical mass changes by no more than 8% in HSE06, r²SCAN, TASK and LAK."}, "run_times": ["PBEsol relaxation of a doped cell in VASP, 6 runs (64 atoms): 164 to 445 s each on 8 vCPUs (AMD EPYC).", "r²SCAN relaxation of a doped cell in VASP, 2 runs (64 atoms): 1,558 to 2,850 s each on 32 vCPUs (AMD EPYC).", "r²SCAN bands of the doped cell in VASP (64 atoms): 1,734 s on 32 vCPUs (Intel Xeon).", "r²SCAN stress of the doped cell in VASP (64 atoms): 1,650 s on 32 vCPUs (Intel Xeon).", "r²SCAN stress of the undoped cell in VASP (64 atoms): 1,414 s on 32 vCPUs (AMD EPYC).", "r²SCAN bands of the undoped cell in VASP (64 atoms): 1,501 s on 32 vCPUs (AMD EPYC).", "r²SCAN bands of the undoped cell with carriers in a uniform background in VASP (64 atoms): 1,294 s on 32 vCPUs (AMD EPYC).", "TASK bands of the doped cell in VASP (64 atoms): 1,483 s on 32 vCPUs (AMD EPYC).", "TASK bands of the undoped cell in VASP (64 atoms): 2,260 s on 32 vCPUs (Intel Xeon).", "TASK bands of the undoped cell with carriers in a uniform background in VASP (64 atoms): 1,505 s on 32 vCPUs (AMD EPYC).", "LAK bands of the doped cell in VASP (64 atoms): 1,311 s on 32 vCPUs (Intel Xeon).", "LAK bands of the undoped cell in VASP (64 atoms): 807 s on 32 vCPUs (AMD EPYC).", "LAK bands of the undoped cell with carriers in a uniform background in VASP (64 atoms): 1,355 s on 32 vCPUs (AMD EPYC).", "HSE06 bands of the doped cell in VASP (64 atoms): 5,281 s on 32 vCPUs (AMD EPYC).", "HSE06 bands of the undoped cell in VASP (64 atoms): 5,995 s on 32 vCPUs (AMD EPYC).", "HSE06 bands of the undoped cell with carriers in a uniform background in VASP (64 atoms): 5,179 s on 32 vCPUs (AMD EPYC)."]}